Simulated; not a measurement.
{"formula": "Rb3Nb2AsSe11", "space_group": "Cc", "property": "the band gap in LAK, TASK, mTASK or HLE17, semilocal stand-ins for a hybrid", "method": {"name": "a meta-GGA made for gaps, starting from the crystal as relaxed in r²SCAN+rVV10", "program": "VASP 6.6.1", "settings": {"functional": "TASK"}, "run_in": "TASK", "in_general": "Each meta-GGA is self-consistent on the ground state's structure and magnetic order, without spin–orbit coupling. Against measured gaps, our mean signed errors for s–p semiconductors and for insulators over 4.5 eV were: TASK +0.1 and −0.5 eV, mTASK +0.4 and +0.5, LAK −0.2 and −2.4, HLE17 −0.3 and −1.7, and r²SCAN −0.6 and −2.5. All were low for oxides with empty d shells, and TASK averaged −0.7 in oxides and fluorides. VASP gives the levels, and our own scripts find the band edges. Any check in GPAW calls Libxc through a wrapper of our own for LAK and HLE17, and makes some of its PAW files afresh."}, "values": {"band_gap_in_TASK_in_eV": 1.77, "excess_of_the_least_direct_gap_over_the_band_gap_in_TASK_in_eV": 0.04}, "structure": {"cell": {"a": 15.099, "b": 13.216, "c": 10.045, "beta": 99.97}, "sites": [["Rb", "4a", 0, 0.0676, 0], ["Rb", "4a", 0.1114, 0.4211, 0.7562], ["Rb", "4a", 0.2482, 0.0783, 0.6703], ["Nb", "4a", 0.1993, 0.2283, 0.2735], ["Nb", "4a", 0.3822, 0.2957, 0.0871], ["As", "4a", 0.4641, 0.1577, 0.8219], ["Se", "4a", 0.0334, 0.168, 0.6738], ["Se", "4a", 0.0882, 0.3101, 0.0775], ["Se", "4a", 0.1176, 0.343, 0.4311], ["Se", "4a", 0.1298, 0.0792, 0.3315], ["Se", "4a", 0.2028, 0.2056, 0.0145], ["Se", "4a", 0.296, 0.4635, 0.0263], ["Se", "4a", 0.3052, 0.4059, 0.2493], ["Se", "4a", 0.3307, 0.2514, 0.4792], ["Se", "4a", 0.3679, 0.1613, 0.2927], ["Se", "4a", 0.3948, 0.3198, 0.8294], ["Se", "4a", 0.3943, 0.1, 0.0102]], "relaxed_in": "r²SCAN+rVV10", "starting_structure": "a measured one from the Crystallography Open Database"}, "notes_on_the_results": {"notes": ["Band gap in TASK, by VASP, on the structure that r²SCAN+rVV10 gave: 1.77 eV, indirect, from Γ to a point near k = (0.78, 0.07, −0.58). The least direct gap is 1.81 eV, at a point near k = (0.58, 0, 0.39). Here k is in the reciprocal axes of the conventional cell.", "Band gap in r²SCAN+rVV10 itself, by our DFT code in the ground state: 1.43 eV, indirect, from Γ to a point near k = (0.88, 0.06, −0.54)."]}, "run_times": {"this_calculation": ["VASP, TASK ground state and band-edge search (34 atoms, 12 k-points): 52 min on 16 vCPUs (Intel Xeon)."]}}